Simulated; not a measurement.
{"formula": "La3Y2Bi3", "space_group": "P6_3/mcm", "property": "altermagnetism and spin splitting", "method": {"name": "r²SCAN+rVV10", "program": "dft", "known_error": "Its classing of a given order agreed with a second analysis for all 137 antiferromagnets in our tests, so it is as sure as the calculated order and structure."}, "notes": ["The values leave out spin–orbit coupling.", "The remaining notes are on the crystal's structure and ground state.", "r²SCAN+rVV10 can give a metal moments that are too large, or that the real one lacks, and can choose the wrong order."], "caution": "The crystal's structure or ground state is in some doubt; see the notes after the results.", "structure": {"cell": {"a": 9.464, "c": 6.618}, "sites": [["La", "6g", 0.2493, 0, 0.25], ["Y", "4d", "1/3", "2/3", 0], ["Bi", "6g", 0.6068, 0, 0.25]], "relaxed_in": "r²SCAN+rVV10", "starting_structure": "a calculated one from the Alexandria database"}, "values": {"is_altermagnet": false, "largest_spin_moment_within_a_sphere_μB": 0.36}, "ground_state": {"method": "r²SCAN+rVV10", "program": "dft", "energy_above_hull_meV_per_atom": 36, "magnetic_order": "antiferromagnetic", "kind_of_order_is_decided_in_this_method": false}, "notes_on_the_results": {"notes": ["In the calculated order, spins are parallel out to 3.31 Å, and opposed in 1/3 of the Y–Y pairs at 5.46 Å and in 1/3 at 6.39 Å. The real crystal's pattern can be another.", "It isn't an altermagnet, since a translation takes one spin's atoms to the other's, which makes the two spins' bands the same at every k-point. None of the orders that were searched is one.", "The remaining notes are on the crystal's structure and ground state.", "The magnetic order is undecided, since the lowest states are too close to rank with confidence."]}}